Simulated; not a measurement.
{"formula": "Mn12O17F7", "space_group": "P1", "property": "relaxed structure and formation energy", "method": {"name": "r²SCAN+U (U = 1.7 eV on Mn)", "program": "dft", "known_error": "On oxides and halides with a U in our tests, it missed measured formation enthalpies by 0.03 eV per atom and volumes by 1% on average. Its competing phases and elements may have used any of our builds. Put on one zero, their energies agreed within 0.13 meV per atom in nine of ten, but about one magnetic run in fifty ended in another state."}, "notes": ["A learned potential took the relaxation's first steps, and DFT finished it. No distortion of lower symmetry was looked for, except any that an order of spins or orbitals brings, so the crystal may be unstable against one.", "The hull is built from a list of measured and predicted phases of these elements, in the same method. Most of those were relaxed by a learned potential and then loosely by DFT, which in a few left the potential's cell as it was.", "The energies of the metals with a U, and of O₂, F₂ and Cl₂, each have a shift that is fitted to measured formation enthalpies.", "In our tests on fluorides of Cr and Co, the method favoured the metal's higher valence by about 0.2 eV per metal atom, which bears on the energy above the hull.", "A label such as Mn1 counts that element's sites, in the structure's order.", "The formation energy is relative to Mn's fitted energy, O₂'s fitted energy and F₂'s fitted energy.", "r²SCAN+U can choose the wrong magnetic order, or give one to a crystal that really has none."], "caution": "Some of these results are doubtful; see the notes after them.", "values": {"formation_energy_eV_per_atom": -2.1, "energy_above_hull_meV_per_atom": 62, "band_gap_eV": 0.0, "states_at_fermi_level_per_eV_per_atom": 0.04, "unenhanced_sommerfeld_coefficient_mJ_per_K2_per_mol_of_atoms": 0.1, "density_g_per_cm3": 4.85, "volume_Å3_per_atom": 10.12, "magnetic_order": "ferromagnetic", "kind_of_order_is_decided_in_this_method": false, "net_moment_μB_per_formula_unit": 43.0, "dimensions_of_bonding": 3, "is_polar": true, "nearest_neighbours_Å": {"Mn–O": 1.82, "Mn–F": 1.95}, "neighbours": {"Mn1, Mn2, Mn3 and Mn12": "5 O at 1.82 to 1.94 Å and 1 F at 1.95 to 1.97 Å [MnO₅F octahedron, angles 80 to 97°]", "Mn4, Mn5, Mn6, Mn7 and Mn8": "4 O at 1.88 to 2.08 Å and 2 F at 2.02 to 2.23 Å [MnO₄F₂ octahedron, uneven bonds, angles 79 to 109°]", "Mn9": "3 O (1 at 1.90 and 2 at 1.97 Å) and 3 F (1 at 2.02, 1 at 2.11 and 1 at 2.19 Å) [MnO₃F₃ octahedron, uneven bonds, angles 78 to 109°]", "Mn10": "4 O (2 at 1.83, 1 at 1.90 and 1 at 1.92 Å) and 2 F at 1.98 Å [MnO₄F₂ octahedron, angles 82 to 96°]", "Mn11": "4 O at 1.84 to 1.92 Å and 2 F at 1.97 and 2.14 Å [MnO₄F₂ octahedron, uneven bonds, angles 76 to 97°]", "O1, O2, O3, O4, O5, O7, O8, O9, O10, O11, O15 and O16": "3 Mn at 1.83 to 2.06 Å", "O6, O12, O13 and O17": "3 Mn at 1.82 to 2.04 Å", "O14": "3 Mn (1 at 1.83, 1 at 1.92 and 1 at 2.08 Å)", "F1, F3, F4 and F5": "3 Mn at 1.95 to 2.21 Å", "F2, F6 and F7": "3 Mn at 1.95 to 2.23 Å"}, "shortest_distances_of_other_pairs_Å": {"Mn–Mn": 2.83}, "lowest_mixture_of_other_formulas": [{"formula": "MnO2", "space_group": "P4_2/mnm", "share_of_atoms": 0.708, "formation_energy_eV_per_atom": -1.836, "structure_is_from": "the Materials Project"}, {"formula": "MnF2", "space_group": "P4_2/mnm", "share_of_atoms": 0.292, "formation_energy_eV_per_atom": -2.953, "structure_is_from": "the Materials Project"}], "energy_above_that_mixture_meV_per_atom": 62}, "structure": {"cell": {"a": 4.482, "b": 5.474, "c": 14.865, "alpha": 89.98, "beta": 91.76, "gamma": 90.68}, "sites": [["Mn", "1a", 0, 0, 0], ["Mn", "1a", 0.001, 0.2662, 0.8347], ["Mn", "1a", 0.002, 0.9967, 0.3315], ["Mn", "1a", 0.5248, 0.4648, 0.3398], ["Mn", "1a", 0.5248, 0.7945, 0.8461], ["Mn", "1a", 0.5252, 0.7986, 0.1762], ["Mn", "1a", 0.5294, 0.4653, 0.0115], ["Mn", "1a", 0.5383, 0.4647, 0.6788], ["Mn", "1a", 0.5528, 0.7874, 0.5065], ["Mn", "1a", 0.9896, 0.9959, 0.6724], ["Mn", "1a", 0.9977, 0.2734, 0.4964], ["Mn", "1a", 0.9978, 0.2639, 0.1658], ["O", "1a", 0.2261, 0.2529, 0.7278], ["O", "1a", 0.229, 0.0124, 0.8939], ["O", "1a", 0.2302, 0.0144, 0.2255], ["O", "1a", 0.2301, 0.2519, 0.0602], ["O", "1a", 0.2356, 0.2464, 0.393], ["O", "1a", 0.7344, 0.5187, 0.4502], ["O", "1a", 0.7348, 0.7448, 0.2856], ["O", "1a", 0.7354, 0.5204, 0.1218], ["O", "1a", 0.7375, 0.5213, 0.7915], ["O", "1a", 0.7363, 0.7428, 0.9559], ["O", "1a", 0.7517, 0.7332, 0.6246], ["O", "1a", 0.7743, 0.0342, 0.7735], ["O", "1a", 0.7785, 0.0337, 0.104], ["O", "1a", 0.7817, 0.2191, 0.6047], ["O", "1a", 0.7826, 0.2291, 0.2711], ["O", "1a", 0.7807, 0.2289, 0.9388], ["O", "1a", 0.7873, 0.0262, 0.4376], ["F", "1a", 0.2446, -0.0059, 0.5659], ["F", "1a", 0.2546, 0.7599, 0.3946], ["F", "1a", 0.2569, 0.5011, 0.2293], ["F", "1a", 0.2603, 0.4991, 0.8992], ["F", "1a", 0.2598, 0.7652, 0.0639], ["F", "1a", 0.264, 0.7647, 0.7334], ["F", "1a", 0.2743, 0.4965, 0.5629]], "relaxed_in": "r²SCAN+U (U = 1.7 eV on Mn)", "before_relaxation": {"source": "a calculated one from the Materials Project", "space_group": "P1", "cell": {"a": 4.57, "b": 5.578, "c": 15.106, "alpha": 90.02, "beta": 91.18, "gamma": 90.79}, "sites": [["Mn", "1a", 0, 0, 0], ["Mn", "1a", 0.0002, 0.273, 0.8341], ["Mn", "1a", 0.0007, 0.9996, 0.332], ["Mn", "1a", 0.5201, 0.469, 0.3385], ["Mn", "1a", 0.5225, 0.7969, 0.844], ["Mn", "1a", 0.5222, 0.8018, 0.175], ["Mn", "1a", 0.5275, 0.4692, 0.0101], ["Mn", "1a", 0.5316, 0.4689, 0.6773], ["Mn", "1a", 0.5478, 0.7895, 0.5052], ["Mn", "1a", 0.9887, 0.9975, 0.6719], ["Mn", "1a", 0.9926, 0.2804, 0.4964], ["Mn", "1a", 0.9973, 0.2702, 0.1657], ["O", "1a", 0.2269, 0.2505, 0.7274], ["O", "1a", 0.2318, 0.0208, 0.8939], ["O", "1a", 0.2317, 0.0231, 0.2258], ["O", "1a", 0.2327, 0.25, 0.0601], ["O", "1a", 0.2336, 0.2472, 0.3928], ["O", "1a", 0.7286, 0.5241, 0.4485], ["O", "1a", 0.733, 0.7479, 0.2844], ["O", "1a", 0.7342, 0.5247, 0.1202], ["O", "1a", 0.735, 0.5243, 0.7891], ["O", "1a", 0.7359, 0.7457, 0.9539], ["O", "1a", 0.7441, 0.7405, 0.6221], ["O", "1a", 0.7754, 0.0345, 0.7755], ["O", "1a", 0.7798, 0.0357, 0.1052], ["O", "1a", 0.7816, 0.2281, 0.6063], ["O", "1a", 0.7815, 0.2338, 0.2722], ["O", "1a", 0.7821, 0.2339, 0.9402], ["O", "1a", 0.7837, 0.0291, 0.439], ["F", "1a", 0.2455, 0.0051, 0.5634], ["F", "1a", 0.2547, 0.7614, 0.394], ["F", "1a", 0.2568, 0.5086, 0.2283], ["F", "1a", 0.2614, 0.5067, 0.8976], ["F", "1a", 0.2616, 0.7638, 0.0627], ["F", "1a", 0.264, 0.7629, 0.7314], ["F", "1a", 0.2709, 0.5077, 0.5615]]}}, "notes_on_the_results": {"notes": ["The states at the Fermi level are averaged over about 0.1 eV. Its bands overlap so little that this average may be what gives it most of them, so they and the Sommerfeld coefficient are only rough.", "Through its 3 to 5 O and 1 to 3 F, each Mn shares edges with 2 Mn, and corners with 8 Mn (Mn–O/F–Mn 115 to 141°).", "No other structure of this formula was found to lie lower.", "Occupations of the d shells' natural orbitals, out of 1 for each spin, with U = 1.7 eV on Mn: Mn1, majority 0.99 × 3, 0.53 × 2 and minority 0.30, 0.27, 0.12, 0.11, 0.10; Mn2, majority 0.99 × 3, 0.54, 0.52 and minority 0.30, 0.27, 0.12, 0.11, 0.10; Mn3, majority 0.99 × 3, 0.54, 0.53 and minority 0.29, 0.27, 0.12, 0.11, 0.10; Mn4, majority 0.99 × 2, 0.98, 0.94, 0.56 and minority 0.20, 0.13, 0.08, 0.07, 0.05. Other sites are left out.", "The electrons with a U may settle in several states, and this is the lowest that a search found in this cell.", "It has no gap, as the valence and conduction bands overlap, by at least 0.09 eV.", "The crystal comes out as a metal with its U, which suits insulators: a U favours moments, and an order of charges or orbitals that would open a gap can be missed."]}, "run_times": {"relaxation_and_ground_state": ["The learned potential PET-OMat, first guess at the structure, which DFT may not use (36 atoms): 12 s on 4 vCPUs (AMD EPYC).", "r²SCAN+U single point, 72 runs (spin-polarised): from 19 s (36 atoms, 16 k-points, light settings) to 5.8 min (36 atoms, 252 k-points) on 16 vCPUs, summing to 1.8 h.", "r²SCAN+U search for the lowest filling of the orbitals, 2 runs (36 atoms, 8 k-points, spin-polarised, light settings): 77 to 88 s each on 4 vCPUs.", "r²SCAN+U relaxation, 6 runs (spin-polarised): from 4.8 min (36 atoms, 96 k-points, 7 steps) to 9.1 min (72 atoms, 32 k-points, 9 steps) on 16 vCPUs (Intel Xeon), summing to 43 min.", "r²SCAN+U single point with band energies, 5 runs (36 atoms, 252 k-points, spin-polarised): from 3.5 min (bands at 37 k-points) to 8.8 min (bands at 161 k-points) on 16 vCPUs, summing to 29 min.", "Together these used 49 vCPU-hours."]}}